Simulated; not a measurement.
{"formula": "Sr2Rh5Cu5", "space_group": "Pmmm", "property": "relaxed structure and formation energy", "method": {"name": "r²SCAN", "program": "dft", "known_error": "On alloys and other crystals with few anions or none in our tests, it missed measured formation enthalpies by 0.05 eV per atom and volumes by 1.5% on average. Its competing phases and elements may have used any of our builds. Put on one zero, their energies agreed within 0.13 meV per atom in nine of ten, but about one magnetic run in fifty ended in another state."}, "notes": ["A learned potential took the relaxation's first steps, and DFT finished it. No distortion of lower symmetry was looked for, except any that an order of spins or orbitals brings, so the crystal may be unstable against one.", "The hull is built from a list of measured and predicted phases of these elements, in the same method. Most of those were relaxed by a learned potential and then loosely by DFT, which in a few left the potential's cell as it was.", "In our tests the cohesive energies of 22 transition metals missed by 0.4 eV per atom on average, and a compound carries its elements' errors in proportion.", "The states at the Fermi level are averaged over about 0.1 eV.", "A label such as Sr1 counts that element's sites, in the structure's order.", "The formation energy is relative to fcc Sr (ferromagnetic in r²SCAN, unlike the real metal; the moments lower that metal by about 8 meV per Sr atom), fcc Rh and fcc Cu.", "Our list of phases has no other structure of this formula, so none was compared.", "The calculation leaves out spin–orbit coupling, which is strong on Rh, and can change or remove the moments, and with them the order and any gap."], "caution": "Some of these results are doubtful; see the notes after them.", "values": {"formation_energy_eV_per_atom": -0.129, "energy_above_hull_meV_per_atom": 18, "cohesive_energy_eV_per_atom": 4.32, "band_gap_eV": 0.0, "states_at_fermi_level_per_eV_per_atom": 0.59, "unenhanced_sommerfeld_coefficient_mJ_per_K2_per_mol_of_atoms": 1.4, "density_g_per_cm3": 8.49, "volume_Å3_per_atom": 16.42, "magnetic_order": "antiferromagnetic", "kind_of_order_is_decided_in_this_method": true, "net_moment_μB_per_formula_unit": 0.0, "dimensions_of_bonding": 3, "is_polar": false, "nearest_neighbours_Å": {"Cu–Cu": 2.54, "Rh–Cu": 2.54, "Sr–Cu": 3.03}, "neighbours": {"Sr1": "10 Cu (2 at 3.03, 4 at 3.05 and 4 at 3.34 Å) and 8 Rh at 3.34 Å", "Sr2": "6 Cu at 3.05 Å and 12 Rh (8 at 3.33 and 4 at 3.34 Å)", "Rh1": "4 Cu at 2.55 Å, 4 Rh at 2.65 Å and 4 Sr at 3.34 Å [icosahedron]", "Rh2": "5 Cu (2 at 2.54, 2 at 2.56 and 1 at 2.62 Å), 3 Rh (1 at 2.60, 1 at 2.65 and 1 at 2.69 Å) and 4 Sr (2 at 3.33 and 2 at 3.34 Å) [icosahedron]", "Cu1": "4 Cu at 2.54 Å, 4 Rh at 2.62 Å and 4 Sr at 3.34 Å [icosahedron]", "Cu2": "6 Rh (2 at 2.55 and 4 at 2.56 Å), 3 Sr (1 at 3.03 and 2 at 3.05 Å) and 3 Cu at 3.05 Å", "Cu3": "4 Rh at 2.54 Å, 5 Cu (2 at 2.54, 1 at 3.02 and 2 at 3.05 Å) and 3 Sr at 3.05 Å"}, "lowest_mixture_of_other_formulas": [{"formula": "SrRh2Cu3", "space_group": "P6/mmm", "share_of_atoms": 0.833, "formation_energy_eV_per_atom": -0.149, "structure_is_from": "our own calculations"}, {"formula": "SrRh2", "space_group": "Fd-3m", "share_of_atoms": 0.083, "formation_energy_eV_per_atom": -0.278, "structure_is_from": "the Materials Project"}, {"formula": "Rh", "share_of_atoms": 0.083}], "energy_above_that_mixture_meV_per_atom": 18}, "structure": {"cell": {"a": 4.087, "b": 5.29, "c": 9.116}, "sites": [["Sr", "1a", 0, 0, 0], ["Sr", "1g", 0, 0.5, 0.5], ["Rh", "1d", 0.5, 0, 0.5], ["Rh", "4v", 0.5, 0.2542, 0.2496], ["Cu", "1f", 0.5, 0.5, 0], ["Cu", "2q", 0, 0, 0.3326], ["Cu", "2r", 0, 0.5, 0.1656]], "relaxed_in": "r²SCAN", "before_relaxation": {"source": "a calculated one from the Alexandria database", "space_group": "Pmmm", "cell": {"a": 4.13, "b": 5.344, "c": 9.233}, "sites": [["Sr", "1a", 0, 0, 0], ["Sr", "1g", 0, 0.5, 0.5], ["Rh", "1d", 0.5, 0, 0.5], ["Rh", "4v", 0.5, 0.2527, 0.2485], ["Cu", "1f", 0.5, 0.5, 0], ["Cu", "2q", 0, 0, 0.3331], ["Cu", "2r", 0, 0.5, 0.1689]]}}, "notes_on_the_results": {"notes": ["The relaxed crystal is itself among the listed phases, one from Alexandria.", "DFT often gives a metal weak moments that the real one lacks, so this one's may not be real."]}, "run_times": {"relaxation_and_ground_state": ["The learned potential PET-MAD, first guess at the structure, which DFT may not use (12 atoms): 13 s on 4 vCPUs (Intel Xeon).", "r²SCAN single point, 31 runs: from 7 s (12 atoms, 48 k-points, spin-polarised) to 5.4 min (24 atoms, 80 k-points, spin-polarised, light settings) on 4 vCPUs, summing to 32 min.", "r²SCAN single point (24 atoms, 224 k-points, spin-polarised): 5 s on one H100 GPU.", "r²SCAN relaxation, 3 runs (spin-polarised): from 22 s (12 atoms, 180 k-points, 6 steps) to 79 s (24 atoms, 96 k-points, 5 steps) on 16 vCPUs, summing to 2.2 min.", "r²SCAN relaxation, 2 runs (12 atoms, 180 k-points, spin-polarised, 5 steps): 65 to 89 s each on 4 vCPUs (Intel Xeon 6975P-C).", "r²SCAN single point with band energies (24 atoms, 224 k-points, bands at 104 k-points, spin-polarised): 96 s on 16 vCPUs (AMD EPYC).", "Together these used 3.3 vCPU-hours and 5 s of an H100."]}}